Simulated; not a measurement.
{"formula": "SrMg2Sb2", "space_group": "P-3m1", "property": "self-trapping of a carrier as a small polaron", "of": {"carrier": "hole"}, "method": {"name": "r²SCAN+rVV10 supercell at one k-point, searched from several distortions in PBEsol, with the carrier's self-interaction avoided by taking its energy from an orbital of the distorted, neutral cell and its forces from a run with a twentieth of it", "program": "VASP 6.6.1, with our DFT code for the permittivities", "known_error": "In 34 cases in oxides and halides, of which only three were free holes, it agreed with measurement on whether a carrier traps itself."}, "notes": ["A starting distortion around a single atom was calculated for Sb, and for no other element.", "The values leave out spin–orbit coupling.", "The remaining notes are on the crystal's structure and ground state.", "The gap in r²SCAN+rVV10 is typically 20 to 30% too narrow, by our tests.", "With spin–orbit coupling a gap in r²SCAN+rVV10 is usually too narrow, so it needn't be nearer the real one than the gap without."], "structure": {"cell": {"a": 4.708, "c": 7.821}, "sites": [["Sr", "1a", 0, 0, 0], ["Mg", "2d", "1/3", "2/3", 0.3723], ["Sb", "2d", "1/3", "2/3", 0.7429]], "relaxed_in": "r²SCAN+rVV10", "starting_structure": "a measured one from the Crystallography Open Database"}, "values": {"trapping_energy_eV": 0.0}, "ground_state": {"method": "r²SCAN+rVV10", "program": "our DFT code", "energy_above_hull_meV_per_atom": 0, "magnetic_order": "none"}, "notes_on_the_results": {"notes": ["The supercell has 50 atoms, and its images lie 11.3 Å apart. In that cell, at one mean-value k-point, away from Γ, VASP relaxed one starting distortion with PBEsol, in which it never bound the hole, and then that one with r²SCAN+rVV10. In r²SCAN+rVV10, at that k-point, the undistorted cell's highest filled orbital is 91% on Sb and 6% on Mg, counting only what lies within spheres about the atoms.", "No self-trapped hole was found. From the likeliest starting structure it spread too far to count as localised in both functionals, even when the forces that it exerts on the atoms were artificially increased. So the trapping energy is given as 0. A large polaron, wider than the cell, isn't ruled out."]}, "run_times": {"this_property": ["Our DFT code, r²SCAN single point, 2 runs (5 atoms): 5 s (75 k-points) and 7 s (288 k-points) on 4 vCPUs (AMD EPYC).", "Our DFT code, r²SCAN single point with band energies, 2 runs (5 atoms, 75 k-points): 6 s (bands at 22 k-points) and 9 s (bands at 68 k-points) on 4 vCPUs (AMD EPYC).", "Our DFT code, r²SCAN DFPT Γ-point phonons, permittivity and Born charges with their ground state (5 atoms, 144 k-points, 405-point k-mesh for the density and further k-points of its own for the field's response): 48 s on 16 vCPUs (Intel Xeon)."]}}